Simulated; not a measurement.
{"formula": "Ti2Ge", "space_group": "Pnma", "property": "electric field gradients and quadrupole couplings", "method": {"name": "r²SCAN", "program": "dft", "known_error": "In our tests on 74 crystals, none a known magnet or with a U, 83 quadrupole couplings lay typically 10% from the measured ones, but small ones can be far off, and in four salts with nearly degenerate d orbitals Fe's Mössbauer splittings were mostly 1.6 to 3 times too large."}, "notes": ["The gradients are for atoms at rest. Vzz is the tensor's principal value of largest size. A coupling is the size of eQVzz/h, for the isotope's tabulated quadrupole moment Q (Stone, IAEA, INDC(NDS)-0833, 2021). A site's number counts its element's sites in the structure's order.", "The remaining notes are on the crystal's structure and ground state.", "r²SCAN can give a metal moments that are too large, or that the real one lacks, and can choose the wrong order."], "caution": "Some of these results are doubtful; see the notes after them.", "structure": {"cell": {"a": 6.726, "b": 3.575, "c": 8.213}, "sites": [["Ti", "4c", 0.0511, 0.25, 0.1669], ["Ti", "4c", 0.1295, 0.25, 0.564], ["Ge", "4c", 0.2404, 0.25, 0.8633]], "relaxed_in": "r²SCAN", "starting_structure": "a calculated one from the Alexandria database"}, "values": {"sites": {"Ti1": {"Vzz_1e21_V_per_m2": -1.25, "asymmetry": 0.31, "Vzz_axis": "towards a neighbouring Ge", "isotope": "49Ti", "quadrupole_coupling_size_MHz": 7.45, "highest_NQR_line_MHz": 1.58}, "Ti2": {"Vzz_1e21_V_per_m2": -0.96, "asymmetry": 0.12, "Vzz_axis": "towards a neighbouring Ge", "isotope": "49Ti", "quadrupole_coupling_size_MHz": 5.73, "highest_NQR_line_MHz": 1.23}, "Ge": {"Vzz_1e21_V_per_m2": -5.31, "asymmetry": 0.02, "isotope": "73Ge", "quadrupole_coupling_size_MHz": 25.2, "highest_NQR_line_MHz": 4.2}}}, "ground_state": {"method": "r²SCAN", "program": "dft", "energy_above_hull_meV_per_atom": 37, "magnetic_order": "antiferromagnetic", "kind_of_order_is_decided_in_this_method": false}, "notes_on_the_results": {"notes": ["At Ge, a coarser mesh of k-points may change the gradient by up to a quarter, or by 0.04 × 10²¹ V/m² where it is small.", "The gradients are those of the magnetic state, whose order, uneven filling of the orbitals or slight distortion can give a site a gradient or an asymmetry that the structure's symmetry forbids. Where it makes a site's atoms differ, the largest is given. Vzz runs from −1.25 to −0.98 at Ti1 and from −0.96 to −0.92 at Ti2. An NQR line leaves out the hyperfine field of that order, which would split it.", "The remaining notes are on the crystal's structure and ground state.", "The crystal lies 37 meV per atom above another structure of this formula, one from Alexandria in space group P-62m.", "The magnetic order is undecided, since the lowest states are too close to rank with confidence.", "In its magnetic order, a distortion strains the crystal by up to 0.4% and shifts atoms by up to 0.01 Å, which is averaged out in the structure that is given."]}, "run_times": {"this_property": ["r²SCAN single point with electric field gradients, 2 runs (24 atoms, spin-polarised): 2.4 min (210 k-points) and 5.3 min (500 k-points) on 16 vCPUs (Intel Xeon)."]}}